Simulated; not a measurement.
{"formula": "Cu2HfTe3", "space_group": "C2/m", "property": "point defect", "of": {"defect": "N on Te's site", "site": ["Te", "4i", 0.0807, 0, 0.8226]}, "method": {"name": "HSE06 supercell at one k-point, with the atoms held where r²SCAN left them after a search in PBEsol, and corrected for its size", "program": "VASP 6.6.1, with our DFT code for the band gap and the permittivities, and pydefect 0.10.1 for the correction", "known_error": "Only two deep acceptors' levels were checked, which were 0.06 and 0.13 eV deeper than measured."}, "notes": ["Charges from +1 to −1 were calculated, in a supercell of 48 atoms whose images lie 11.0 Å apart. There, at one mean-value k-point, away from Γ, VASP relaxed twelve defect structures with PBEsol, and then, with r²SCAN, the best at each charge that the defect held. A relaxation stops, often at its first step in the second functional, once it is predicted to gain under 4 meV more in the first or 8 meV in the second, and that gain is counted. One that runs out of steps may have up to 50 meV left. The size correction (after Kumagai and Oba) uses a static permittivity of 11 to 22 by axis, from our DFT code's perturbation theory with r²SCAN. That functional gives this crystal a direct gap of only 0.42 eV, so the permittivity is a rough one, from a coarse k-mesh that avoids the points of high symmetry. Of three sites it is on the one that is lowest at a charge of −1, by 1.19 and 1.37 eV in PBEsol. Its other charges were started only there, and on another site its levels may differ.", "Only the nearest neighbours are listed, so longer bonds may be left out.", "A shallow level's depth isn't the hybrid's own, since the model takes its mass and permittivity from the study in r²SCAN.", "The remaining notes are on the crystal's structure and ground state.", "The ground state's two gaps alone don't show whether spin–orbit coupling has inverted the bands.", "r²SCAN puts Cu's and Ag's filled d levels too high, so such a compound's gap is typically 0.6 to 1.1 eV too narrow, and can close."], "caution": "Some of these results are doubtful; see the notes after them.", "structure": {"cell": {"a": 20.421, "b": 4.079, "c": 7.314, "beta": 98.89}, "sites": [["Cu", "4i", 0.0487, 0, 0.1492], ["Cu", "4i", 0.2859, 0, 0.5752], ["Hf", "4i", 0.3535, 0, 0.9469], ["Te", "4i", 0.0807, 0, 0.8226], ["Te", "4i", 0.2496, 0, 0.2176], ["Te", "4i", 0.4152, 0, 0.6389]], "relaxed_in": "r²SCAN", "starting_structure": "a measured one from the Crystallography Open Database"}, "values": {"host_band_gap_eV": 0.55, "stable_charges": [0, -1], "transition_levels": [{"charges": "0/-1", "above_valence_band_eV": 0.02, "below_conduction_band_eV": 0.53, "kind": "shallow acceptor"}]}, "ground_state": {"method": "r²SCAN", "program": "our DFT code", "energy_above_hull_meV_per_atom": 0, "magnetic_order": "none"}, "notes_on_the_results": {"notes": ["VASP then ran HSE06 on two of the defect's structures and on the perfect cell, with the atoms held. Those are the states that were stable in r²SCAN or might become so, and the hybrid hasn't tested any other charge. The valence-band top is the perfect cell's highest level, moved by r²SCAN's step from its k-point to the true top, and the gap of 0.5 eV is HSE06's by our DFT code. These values leave out spin–orbit coupling, which narrows the ground state's gap by 0.10 eV.", "As the Fermi level rises through the gap, the defect's charge goes from 0 to −1. (0/−1) is shallow: no deeper state of its hole was found, and a hydrogen-like model with a calculated band mass of 0.32 free-electron masses binds it by roughly 0.019 eV. No positive state was found to be stable in the gap.", "Counting from the valence-band top, the study from r²SCAN's energies, in the same gap, has (0/−1) shallow, about 0.019 eV from the valence-band top by a hydrogen-like model.", "At a charge of −1, it has 2 Hf at 1.96 Å and 1 Cu at 2.03 Å, where Te had 2 Cu at 2.57 to 2.68 Å and 2 Hf at 2.85 Å (of which 1 Cu is now 3.21 Å away), and lies 1.0 Å off the site.", "In HSE06 some of the charge is in a band at a charge of 0, so that state is left out.", "These further numbers aren't settled. A state at a charge of 0 isn't counted, since some of the charge is in a band. If it is counted, then by HSE06's own states, at 0 and −1, (0/−1) lies 0.15 eV inside the valence band. The energy of so spread a hole depends on the cell. At its one k-point, the perfect crystal's highest filled level lies 0.38 eV below the valence-band top, and the hole gains up to 0.11 eV by exchange with itself."]}, "run_times": {"this_property": ["Our DFT code, r²SCAN single point (12 atoms, 36 k-points): 8 s on 4 vCPUs (AMD EPYC 9R45).", "Our DFT code, HSE06 single point with band energies, 3 runs (12 atoms, 64 k-points): from 3.5 min (bands at 3 k-points) to 6.2 min (bands at 10 k-points) on 16 vCPUs (AMD EPYC), summing to 15 min.", "Our DFT code, HSE06 single point (12 atoms, 64 k-points): 3.0 min on 16 vCPUs (AMD EPYC).", "Our DFT code, r²SCAN single point with band energies (12 atoms, 80 k-points, bands at 4 k-points): 13 s on 4 vCPUs (Intel Xeon 6975P-C).", "Our DFT code, r²SCAN DFPT permittivity and Born charges with their ground state (12 atoms, 36 k-points): 3.2 min on 16 vCPUs (AMD EPYC).", "Our DFT code, r²SCAN DFPT Γ-point phonons with their ground state (12 atoms, 36 k-points): 29 min on 16 vCPUs (Intel Xeon).", "pydefect, finite-size charge corrections, 12 runs: 2 to 3 s each on 4 vCPUs (AMD EPYC), summing to 28 s.", "Its runs, timed or not, include those on the perfect crystal, and the semilocal search for the defect's structures."]}}